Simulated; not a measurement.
{"formula": "V2Rh3Cu", "space_group": "Cmmm", "property": "altermagnetism and spin splitting", "method": {"name": "r²SCAN", "program": "dft", "known_error": "Its classing of a given order agreed with a second analysis for all 137 antiferromagnets in our tests, so it is as sure as the calculated order and structure."}, "notes": ["The remaining notes are on the crystal's structure and ground state.", "r²SCAN can give a metal moments that are too large, or that the real one lacks, and can choose the wrong order."], "caution": "The crystal's structure or ground state is in some doubt; see the notes after the results.", "values": {"is_altermagnet": false, "largest_spin_moment_within_a_sphere_μB": 1.05}, "structure": {"cell": {"a": 3.923, "b": 11.58, "c": 3.494}, "sites": [["V", "4i", 0, 0.3334, 0], ["Rh", "2c", 0.5, 0, 0.5], ["Rh", "4j", 0, 0.1671, 0.5], ["Cu", "2a", 0, 0, 0]], "relaxed_in": "r²SCAN", "starting_structure": "a calculated one from the Alexandria database"}, "ground_state": {"method": "r²SCAN", "program": "dft", "energy_above_hull_meV_per_atom": 40, "magnetic_order": "antiferromagnetic", "kind_of_order_is_decided_in_this_method": false}, "notes_on_the_results": {"notes": ["In the calculated order, spins are parallel out to 2.75 Å, and opposed in all of the V–V pairs at 3.49 Å and in all at 3.86 Å. The real crystal's pattern can be another.", "It isn't an altermagnet, since a translation takes one spin's atoms to the other's, which makes the two spins' bands the same at every k-point. None of the orders that were searched is one.", "The remaining notes are on the crystal's structure and ground state.", "The magnetic order is undecided, since the lowest states are too close to rank with confidence."]}}